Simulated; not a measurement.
{"formula": "SiPBr", "space_group": "Pmn2_1", "property": "relaxed structure and formation energy", "method": {"name": "r²SCAN+rVV10", "program": "dft", "known_error": "On layered crystals in our tests, it missed measured formation enthalpies by 0.08 eV per atom and volumes by 1.9% on average. Its competing phases and elements may have used any of our builds. Put on one zero, their energies agreed within 0.13 meV per atom in nine of ten, but about one magnetic run in fifty ended in another state."}, "notes": ["The hull is built from a list of measured and predicted phases of these elements, in the same method. Most of those were relaxed by a learned potential and then loosely by DFT, which in a few left the potential's cell as it was.", "Our list of phases has no other structure of this formula, so none was compared.", "The gap in r²SCAN+rVV10 is typically 20 to 30% too narrow, by our tests."], "values": {"formation_energy_eV_per_atom": -0.458, "energy_above_hull_meV_per_atom": 13, "cohesive_energy_eV_per_atom": 3.74, "band_gap_eV": 2.29, "gap_is_direct": true, "least_direct_gap_eV": 2.29, "density_g_per_cm3": 3.18, "volume_Å3_per_atom": 24.19, "magnetic_order": "none", "dimensions_of_bonding": 2, "is_polar": true, "nearest_neighbours_Å": {"Si–Br": 2.23, "Si–P": 2.25}, "neighbours": {"Si": "1 Br at 2.23 Å and 3 P (1 at 2.25 and 2 at 2.26 Å) [SiBrP₃ tetrahedron, angles 103 to 116°]", "P": "3 Si (1 at 2.25 and 2 at 2.26 Å)", "Br": "1 Si at 2.23 Å"}, "shortest_distances_of_other_pairs_Å": {"Si–Si": 3.59}, "lowest_mixture_of_other_formulas": [{"formula": "SiBr4", "space_group": "Pa-3", "share_of_atoms": 0.417, "formation_energy_eV_per_atom": -0.888, "structure_is_from": "the Materials Project"}, {"formula": "SiP", "space_group": "Cmc2_1", "share_of_atoms": 0.333, "formation_energy_eV_per_atom": -0.172, "structure_is_from": "the Materials Project"}, {"formula": "SiP2", "space_group": "Pa-3", "share_of_atoms": 0.25, "formation_energy_eV_per_atom": -0.172, "structure_is_from": "the Materials Project"}], "energy_above_that_mixture_meV_per_atom": 13}, "structure": {"cell": {"a": 3.59, "b": 7.677, "c": 5.268}, "sites": [["Si", "2a", 0, 0.109, 0], ["P", "2a", 0, 0.8669, 0.2403], ["Br", "2a", 0, 0.3599, 0.2118]], "relaxed_in": "r²SCAN+rVV10", "before_relaxation": {"source": "a calculated one from the Alexandria database", "space_group": "P2_1", "cell": {"a": 3.619, "b": 5.335, "c": 8.548, "beta": 90.86}, "sites": [["Si", "2a", 0.2463, 0, 0.4015], ["P", "2a", 0.2544, 0.2406, 0.6195], ["Br", "2a", 0.2387, 0.2, 0.1703]]}}, "notes_on_the_results": {"notes": ["DFT reaches this structure both by itself and after a learned potential has taken the relaxation's first steps. No distortion of lower symmetry was looked for, except any that an order of spins or orbitals brings, so the crystal may be unstable against one.", "The crystal's relaxation began in space group P2_1 with 6 atoms in the primitive cell, and ended within 0.03 Å of the higher symmetry of space group Pmn2_1.", "Through its 3 P and 1 Br, Si shares corners with 6 Si (Si–P–Si 105 to 106°).", "The strongest bonds, judged by their lengths, form layers, and the shortest contact between those is Br–Br at 3.85 Å.", "The formation energy is relative to diamond Si, black P (measured enthalpies usually start from red P or else from white P, which lies higher) and solid Br₂.", "No moments survive from a start with parallel spins.", "The band gap is direct, at Γ."]}, "run_times": {"relaxation_and_ground_state": ["The learned potential PET-MAD, first guess at the structure, which DFT may not use (6 atoms): 11 s on 4 vCPUs (AMD EPYC).", "r²SCAN+rVV10 single point, 2 runs (6 atoms, 60 k-points, spin-polarised): 16 to 20 s each on 4 vCPUs (Intel Xeon).", "r²SCAN+rVV10 relaxation, 3 runs (6 atoms): from 9 s (36 k-points, 6 steps) to 14 s (60 k-points, 8 steps) on 4 vCPUs (Intel Xeon), summing to 33 s.", "r²SCAN+rVV10 relaxation (6 atoms, 280 k-points, 2 steps): 5 s on 16 vCPUs (AMD EPYC).", "r²SCAN+rVV10 single point with band energies, 2 runs (6 atoms, 60 k-points): 7 s (bands at 19 k-points) and 10 s (bands at 102 k-points) on 4 vCPUs (Intel Xeon).", "Together these used 7.8 vCPU-minutes."]}}